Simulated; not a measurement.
{"formula": "HfTaGe", "space_group": "Pnma", "property": "optical response and colour of a metal", "method": {"name": "r²SCAN", "program": "dft", "known_error": "In our tests on 21 metals, its reflectance near 633 nm missed the measured one by 4 percentage points in the median, but by 19 to 28 in copper, TiN and AuAl₂, and in an earlier test by 38 in VN."}, "notes": ["The spectrum is that of independent particles, without local fields or spin–orbit coupling. The free electrons' damping isn't calculated, but taken as 0.1 eV. The transitions between bands are smeared by 0.1 eV, and their lifetimes, which would smooth peaks and dips, are left out.", "A reflectance is a flat surface's at normal incidence, and the colour is that of its mirror reflection in daylight. They and ε are means over polarisations. The film is free-standing and has that mean ε, and the sunlight is AM1.5G. The sphere is far smaller than the wavelength, and a value for a range is a mean over photon energy.", "The lowest plasmon is taken as the first energy at which ε₁ rises through zero with an ε₂ under 2, or under 5 if that zero is sharp. The strongest peak of energy loss can lie far higher. Over 8 eV ε₁ often grazes zero, so the plasmon can be many eV wide, and another zero could have counted. Its energy hasn't been tested against measurement."], "values": {"unscreened_plasma_energy_of_free_electrons_eV": 3.28, "least_unscreened_plasma_energy_over_polarisations_eV": 2.58, "polarisation_of_plasmon_and_onset": "along b", "lowest_plasmon_eV": 19.53, "interband_onset_eV": null, "reflectance_percent": {"450 nm": 45, "550 nm": 49, "633 nm": 52, "650 nm": 52}, "permittivity_at_633_nm": {"ε1": 3.6, "ε2": 21}, "interband_ε2": {"0.5 eV": 51, "0.75 eV": 44, "1 eV": 30, "1.25 eV": 27, "1.5 eV": 24, "2 eV": 20, "3 eV": 14, "5 eV": 12}, "colour_CIELAB": {"L*": 76, "a*": 0, "b*": 4, "C*": 4}, "sunlight_absorbed_by_an_opaque_piece_percent": 47, "daylight_through_a_10_nm_film_percent": 24, "width_of_hyperbolic_range_eV": 0.0, "absorption_of_a_small_sphere_in_water_um2_per_um3": {"400 to 700 nm": 13, "700 to 1350 nm": 5.0}, "mean_interband_ε2_from_800_to_2500_nm": 35}, "structure": {"cell": {"a": 7.002, "b": 3.635, "c": 8.525}, "sites": [["Hf", "4c", 0.0463, 0.25, 0.1649], ["Ta", "4c", 0.1316, 0.25, 0.5583], ["Ge", "4c", 0.2509, 0.25, 0.857]], "relaxed_in": "r²SCAN", "starting_structure": "a calculated one, made by putting other elements into a structure from the Materials Project or the Crystallography Open Database and relaxing it with the learned potential PET-OMat"}, "ground_state": {"method": "r²SCAN", "program": "dft", "energy_above_hull_meV_per_atom": 0, "magnetic_order": "none"}, "notes_on_the_results": {"notes": ["The free electrons' plasma energy is 3.28 eV (2.6 along a, 4.0 along b and 3.1 along c). The plasmon is given for light polarised along b, where the crystal conducts best. That polarisation's ε₁ first rises through zero at 0.94 eV, but with an ε₂ of 22 that is too damped to count as a plasmon. The lowest zero that is sharp, or has little loss, is the plasmon at 19.53 eV.", "Up to 8 eV, the mean ε₂ of the transitions between bands has a local peak of 53 at 0.6 eV. For light polarised along b, the ε₂ of the transitions between bands is already over 1 at 0.3 eV, the lowest energy that is looked at, so no onset is given. A clear window, in which it stays under 1 just above the plasmon, is looked for only where the plasmon lies under 5 eV.", "At 633 nm, depending on the polarisation, it reflects 52% along a, 53% along b and 50% along c, a contrast of 2 points by the unrounded values.", "The absorption of a small sphere of it in water has no strong, clear peak between 0.5 and 5 eV, but rises to 42 μm² per μm³ by 5 eV. The sphere's plasmon needs ε₁ near −3.5 and a small ε₂.", "From 4.75 eV to 7.67 eV, ε₁ is negative for one polarisation and positive for another, and that is the widest of several such stretches. But to count as hyperbolic it has to be larger in size than ε₂ in both, and no such range is 0.05 eV wide. Within that stretch it comes nearest at 5.81 eV, where ε is −0.69 + 9.2i along a, −1.9 + 8.4i along b and 1.7 + 7.6i along c."]}, "run_times": {"this_property": ["r²SCAN single point with independent-particle optics (12 atoms, 280 k-points, 140-point k-mesh for the optics, 212 bands, k·p interpolation between the k-points): 99 s on 4 vCPUs (AMD EPYC)."]}}